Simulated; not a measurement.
{"formula": "Li2PdF6", "space_group": "P4_2/mnm", "property": "band gap", "method": {"name": "HSE06, without phonons or spin–orbit coupling, but for the values that name the coupling", "program": "dft", "known_error": "We have no test on such crystals, and in our tests on nine compounds of Pd, Pt or Ir without moments, none an oxide, fluoride or chloride, HSE06 missed the measured gap by 0.3 eV on average, either way."}, "notes": ["If this gap lies between the filled and the empty d levels of Pd, excitations within that shell can absorb light far below it."], "values": {"band_gap_eV": 4.28, "gap_type": "direct", "valence_top_at": "M", "conduction_bottom_at": "M", "least_direct_gap_eV": 4.28, "band_gap_with_spin_orbit_eV": 4.27}, "structure": {"cell": {"a": 4.614, "c": 9.011}, "sites": [["Li", "4e", 0, 0, 0.3363], ["Pd", "2a", 0, 0, 0], ["F", "4f", 0.2939, 0.2939, 0], ["F", "8j", 0.3064, 0.3064, 0.3397]], "relaxed_in": "r²SCAN", "starting_structure": "a calculated one from the Materials Project"}, "ground_state": {"method": "r²SCAN", "program": "dft", "energy_above_hull_meV_per_atom": 0, "band_gap_eV": 2.49, "magnetic_order": "none"}, "notes_on_the_results": {"notes": ["The gap with spin–orbit coupling is HSE06's, less the 0.01 eV that the coupling takes from the gap in r²SCAN on this structure."]}, "run_times": {"this_property": ["HSE06 single point with band energies (18 atoms, 75 k-points, bands at 6 k-points): 25 s on 16 vCPUs (AMD EPYC).", "r²SCAN+SOC single point with band energies (18 atoms, 75 k-points, with a search for the band edges over many further k-points): 14 s on 16 vCPUs (AMD EPYC).", "Together these used 10 vCPU-minutes.", "Of these, the runs added for a study of the band edges with spin–orbit coupling (methods run: r²SCAN+SOC) used 3.7 vCPU-minutes.", "A calculation may also rest on runs that weren't added for it."]}}